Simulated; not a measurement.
{"formula": "Rb3Zn2NiF9", "space_group": "P-3m1", "property": "effective masses", "method": {"name": "r²SCAN+U without spin–orbit coupling or phonons, as the bare bands' conductivity masses, averaged over each edge's carriers at 300 K", "program": "The DFT code and BoltzTraP2 26.3.1"}, "notes": ["A carrier's mass is the harmonic mean over directions.", "The distance to the next band is the least at one k-point, among the states within 0.1 eV of the edge.", "The masses are averaged over magnetic domains.", "The moments are held in their order, which a real crystal may have lost at 300 K. Another order, even of nearly the same energy, can halve or double a heavy mass.", "Values are capped at 50 mₑ. A heavier mass is only rough, and the interpolation's noise can make it far too light.", "These masses can depend strongly on the U, and with the same U two codes differed by a quarter in one of our tests. Real carriers in such a crystal may hop as small polarons, which are left out.", "The remaining notes are on the crystal's structure and ground state.", "In our tests on five chlorides and bromides, the gap in r²SCAN with a U was up to 1.5 eV too narrow. We have tested no fluoride, whose gap may be several eV too narrow.", "r²SCAN+U can choose the wrong magnetic order, or give one to a crystal that really has none."], "caution": "Some of these results are doubtful; see the notes after them.", "structure": {"cell": {"a": 5.792, "c": 7.094}, "sites": [["Rb", "1a", 0, 0, 0], ["Rb", "2d", "1/3", "2/3", 0.3339], ["Zn", "2d", "1/3", "2/3", 0.8324], ["Ni", "1b", 0, 0, 0.5], ["F", "3e", 0.5, 0, 0], ["F", "6i", 0.1659, 0.8341, 0.6656]], "relaxed_in": "r²SCAN+U (U = 2.4 eV on Ni)", "starting_structure": "a calculated one from the Alexandria database"}, "values": {"electron_mass_mₑ": 7.3, "electron_masses_by_direction_mₑ": {"in the ab plane": 4.9, "along c": "over 50"}, "electron_density_of_states_mass_mₑ": 12, "effective_density_of_conduction_states_at_300_K_per_cm3": 1e+21, "distance_to_the_next_conduction_band_of_its_spin_eV": 0.02, "hole_mass_mₑ": 1.3, "hole_masses_by_direction_mₑ": {"in the ab plane": 1.3, "along c": 1.3}, "hole_density_of_states_mass_mₑ": 2.7, "effective_density_of_valence_states_at_300_K_per_cm3": 1.1e+20, "distance_to_the_next_valence_band_of_its_spin_eV": 0.18}, "ground_state": {"method": "r²SCAN+U", "program": "dft", "energy_above_hull_meV_per_atom": 2, "magnetic_order": "antiferromagnetic"}, "notes_on_the_results": {"notes": ["Electrons: 4.92 mₑ in the ab plane and 200 along c, with a harmonic mean of 7.29. Their density-of-states mass, with all bands and valleys, is 11.8 mₑ. At the edge's own wavevector, the next band of its spin lies 0.17 eV higher. Among the states within 0.1 eV of the edge, that vertical distance falls to about 0.02 eV.", "The magnetic cell is twice as large as the crystal's primitive cell. That folds the bands, so the next band can be the same one, brought from another wavevector."], "on_the_method": {"known_error": "We have no test on magnets or on bands as narrow as its electrons', whose masses depend strongly on the functional and the U, and whose real carriers often hop as small polarons."}}, "run_times": {"this_property": ["r²SCAN+U single point with band energies, 9 runs (30 atoms, 144 k-points, spin-polarised): from 37 s (bands at 40 k-points) to 5.2 min (bands at 144 k-points) on 16 vCPUs, summing to 16 min.", "BoltzTraP2, band interpolation and Boltzmann transport (30 atoms, 12 bands, 543 irreducible k-points): 5 s on 4 vCPUs (AMD EPYC).", "Together these used 4.3 vCPU-hours."]}}